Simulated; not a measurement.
{"material": "amorphous Co₆₇B₁₆Si₁₂Fe₅", "nominal_atomic_percent": {"B": 16.0, "Co": 67.0, "Fe": 5.0, "Si": 12.0}, "how_its_cells_were_made": "The learned potential PET-OMat-S 1.0 cooled 4 melts of about 100 atoms (starting temperature 2400 to 2800 K) at 66 to 77 K/ps, with its pressure corrected to DFT's, to 45% of their starting temperature, and then to 300 K in a few ps. VASP, in r²SCAN at one k-point, with collinear spin from a ferromagnetic start, then relaxed each glass's atoms and volume at 0 K. So fast a quench leaves more disorder than a real glass has, and the composition may really crystallise or unmix.", "cell": "Number 2 of 4. One cell's values scatter about the glass's.", "atoms_in_the_cell": {"B": 16, "Co": 68, "Fe": 5, "Si": 12}, "structure": {"method": "A learned potential's quench, relaxed in r²SCAN by VASP.", "cubic_cell_side_angstrom": 10.054, "positions_angstrom": {"B": [[1.72, 2.77, 8.07], [9.72, 1.26, 6.24], [7.19, 6.73, 6.78], [5.37, 8.33, 7.95], [8.6, 5.06, 2.79], [0.39, 8.08, 5.82], [1.48, 0.67, 3.12], [6.36, 2.78, 2.25], [1.39, 3.72, 5.2], [5.61, 1.39, 8.0], [4.06, 9.13, 5.08], [9.2, 8.05, 9.03], [8.73, 8.35, 2.08], [3.29, 3.06, 5.54], [6.32, 3.69, 5.07], [4.09, 4.56, 8.05]], "Co": [[1.49, 2.05, 6.24], [6.81, 9.81, 7.01], [9.55, 0.33, 2.48], [7.51, 6.92, 3.02], [9.84, 6.51, 2.43], [1.07, 6.63, 4.56], [9.83, 2.11, 4.39], [3.69, 2.29, 7.7], [4.75, 4.29, 6.17], [4.89, 3.87, 1.4], [3.47, 1.05, 5.39], [2.12, 9.95, 1.32], [7.29, 9.57, 2.93], [2.84, 4.89, 4.55], [8.39, 7.02, 0.53], [5.77, 10.04, 4.86], [0.81, 0.02, 4.92], [0.98, 4.36, 1.06], [9.95, 1.91, 8.08], [5.57, 2.0, 6.08], [8.34, 0.24, 5.14], [7.26, 4.71, 6.67], [8.71, 8.1, 6.69], [4.7, 3.14, 3.86], [8.95, 6.08, 8.12], [0.68, 4.28, 8.8], [8.85, 4.77, 0.55], [3.36, 9.9, 3.41], [0.38, 8.35, 0.97], [8.62, 2.99, 2.33], [8.39, 9.54, 0.25], [4.76, 9.75, 1.31], [9.3, 8.37, 4.12], [6.03, 5.97, 5.0], [6.12, 6.0, 1.25], [3.48, 0.15, 9.36], [0.44, 4.38, 3.56], [0.86, 2.28, 2.0], [5.83, 3.55, 8.31], [4.76, 7.66, 9.79], [1.37, 8.5, 3.12], [5.15, 7.9, 6.0], [5.98, 9.84, 9.3], [4.47, 10.01, 7.12], [7.44, 1.57, 8.87], [9.85, 3.98, 6.45], [2.3, 8.57, 5.88], [2.05, 6.14, 2.38], [3.37, 8.08, 7.82], [5.01, 1.96, 9.94], [0.65, 9.98, 9.4], [7.16, 7.81, 8.62], [3.5, 7.87, 1.92], [9.25, 1.87, 0.37], [3.21, 3.77, 9.67], [6.74, 4.48, 3.15], [5.39, 8.05, 3.36], [7.01, 3.42, 0.41], [4.59, 5.71, 3.04], [0.88, 8.13, 8.0], [5.39, 6.17, 7.7], [2.36, 4.25, 6.96], [2.74, 6.01, 8.69], [7.11, 2.03, 4.0], [7.93, 2.27, 6.46], [6.98, 1.15, 1.25], [3.32, 7.32, 4.21], [2.24, 2.4, 3.88]], "Fe": [[1.79, 1.88, 9.89], [3.45, 1.82, 1.69], [8.8, 6.18, 5.1], [0.62, 6.39, 9.84], [0.92, 6.13, 6.84]], "Si": [[8.46, 3.65, 8.45], [2.86, 4.01, 2.41], [2.06, 0.3, 7.51], [5.3, 1.07, 2.98], [8.84, 9.98, 7.99], [8.39, 3.85, 4.66], [6.92, 5.53, 9.23], [7.16, 8.19, 5.01], [3.81, 5.79, 0.7], [6.56, 8.3, 1.07], [2.44, 8.11, 9.91], [3.47, 6.25, 6.32]]}}, "density": {"method": "The volume that VASP's r²SCAN gave after the learned potential's quench.", "known_error": "Against 31 measured amorphous metals it was 3% high on average, and its root-mean-square error in a change was 9%.", "g_per_cm3": 7.84}}